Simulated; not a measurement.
{"formula": "Ta5S8", "space_group": "C2/m", "property": "relaxed structure and formation energy", "method": {"name": "r²SCAN+rVV10", "program": "dft", "known_error": "On layered crystals in our tests, it missed measured formation enthalpies by 0.08 eV per atom and volumes by 1.9% on average. Its competing phases and elements may have used any of our builds. Put on one zero, their energies agreed within 0.13 meV per atom in nine of ten, but about one magnetic run in fifty ended in another state."}, "notes": ["A learned potential took the relaxation's first steps, and DFT finished it. No distortion of lower symmetry was looked for, except any that an order of spins or orbitals brings, so the crystal may be unstable against one.", "The values with spin–orbit coupling rest on a further run, with no atom moved and the spins started along c. All the others leave it out.", "The hull is built from a list of measured and predicted phases of these elements, in the same method. Most of those were relaxed by a learned potential and then loosely by DFT, which in a few left the potential's cell as it was.", "In our tests the cohesive energies of 22 transition metals missed by 0.4 eV per atom on average, and a compound carries its elements' errors in proportion.", "The states at the Fermi level are averaged over about 0.1 eV.", "A label such as Ta1 counts that element's sites, in the structure's order.", "The formation energy is relative to bcc Ta and orthorhombic S₈."], "caution": "Some of these results are doubtful; see the notes after them.", "structure": {"cell": {"a": 25.487, "b": 3.261, "c": 5.747, "beta": 102.03}, "sites": [["Ta", "2a", 0, 0, 0], ["Ta", "4i", 0.1293, 0, 0.1302], ["Ta", "4i", 0.3717, 0, 0.3631], ["S", "4i", 0.0637, 0, 0.7393], ["S", "4i", 0.1914, 0, 0.8587], ["S", "4i", 0.3093, 0, 0.6411], ["S", "4i", 0.4371, 0, 0.7548]], "relaxed_in": "r²SCAN+rVV10", "before_relaxation": {"source": "a calculated one from the Materials Project", "space_group": "C2/m", "cell": {"a": 25.972, "b": 3.269, "c": 5.774, "beta": 101.54}, "sites": [["Ta", "2a", 0, 0, 0], ["Ta", "4i", 0.1271, 0, 0.125], ["Ta", "4i", 0.374, 0, 0.3676], ["S", "4i", 0.0627, 0, 0.7383], ["S", "4i", 0.188, 0, 0.8511], ["S", "4i", 0.3128, 0, 0.6482], ["S", "4i", 0.438, 0, 0.7577]]}}, "values": {"formation_energy_eV_per_atom": -1.224, "energy_above_hull_meV_per_atom": 35, "cohesive_energy_eV_per_atom": 6.32, "band_gap_eV": 0.0, "states_at_fermi_level_per_eV_per_atom": 0.19, "unenhanced_sommerfeld_coefficient_mJ_per_K2_per_mol_of_atoms": 0.45, "density_g_per_cm3": 8.26, "volume_Å3_per_atom": 17.97, "magnetic_order": "antiferromagnetic", "kind_of_order_is_decided_in_this_method": true, "net_moment_μB_per_formula_unit": 0.0, "formation_energy_with_spin_orbit_eV_per_atom": -1.219, "band_gap_with_spin_orbit_eV": 0.0, "states_at_fermi_level_with_spin_orbit_per_eV_per_atom": 0.21, "dimensions_of_bonding": 2, "is_polar": false, "nearest_neighbours_Å": {"Ta–S": 2.43}, "neighbours": {"Ta1": "6 S (2 at 2.43 and 4 at 2.50 Å) and 4 Ta (2 at 3.22 and 2 at 3.26 Å) [TaS₆ octahedron, angles 81 to 99°]", "Ta2": "6 S (3 at 2.44, 1 at 2.51 and 2 at 2.53 Å) and 7 Ta at 3.22 to 3.34 Å [TaS₆ trigonal prism]", "Ta3": "6 S at 2.45 to 2.51 Å and 6 Ta (2 at 3.26, 2 at 3.27 and 2 at 3.34 Å) [TaS₆ trigonal prism]", "S1": "4 Ta (1 at 2.43, 2 at 2.47 and 1 at 2.51 Å)", "S2 and S3": "3 Ta at 2.44 to 2.48 Å", "S4": "5 Ta (2 at 2.50, 1 at 2.51 and 2 at 2.53 Å)"}, "lowest_mixture_of_other_formulas": [{"formula": "Ta3S5", "space_group": "P1", "share_of_atoms": 0.615, "formation_energy_eV_per_atom": -1.266, "structure_is_by_analogy": true}, {"formula": "Ta2S3", "space_group": "P6_322", "share_of_atoms": 0.385, "formation_energy_eV_per_atom": -1.235, "structure_is_by_analogy": true}], "energy_above_that_mixture_meV_per_atom": 30}, "notes_on_the_results": {"notes": ["Through its 6 S, Ta1 shares faces with 2 Ta, edges with 2 Ta, and corners with 12 Ta (Ta–S–Ta 131 to 137°). Through its 6 S, Ta2 shares a face with 1 Ta, edges with 6 Ta, and corners with 2 Ta (Ta–S–Ta 131°). Through its 6 S, Ta3 shares edges with 6 Ta, and corners with 4 Ta (Ta–S–Ta 135 to 137°).", "The strongest bonds, judged by their lengths, form layers, and the shortest contact between those is S–S at 3.49 Å.", "The crystal lies 35 meV per atom above another structure of this formula, one built by analogy with a form of Nb₄VS₈, in space group P6_3/mmc. That structure has a formation energy of −1.259 eV per atom and 18.2 Å³ per atom, and is listed with 26 atoms in its primitive cell. On its own mesh of k-points, that structure's gap is zero in r²SCAN+rVV10 (a full calculation may find another magnetic order, and a gap that differs by about 1 eV).", "Only some starts reach its moments, and DFT often gives such a metal moments that the real one lacks, so this one's may not be real.", "Its electrons could fill whole bands, but these overlap the next by at least 0.82 eV.", "Spin–orbit coupling takes its largest spin moment from 0.18 to 0.12 μB."]}, "run_times": {"relaxation_and_ground_state": ["The learned potential PET-MAD, first guess at the structure, which DFT may not use (13 atoms): 12 s on 4 vCPUs (Intel Xeon).", "r²SCAN+rVV10 single point, 11 runs: from 11 s (13 atoms, 49 k-points, spin-polarised) to 2.7 min (26 atoms, 98 k-points, spin-polarised, light settings) on 4 vCPUs, summing to 7.1 min.", "r²SCAN+rVV10 single point, 3 runs (spin-polarised, light settings): from 23 s (26 atoms, 98 k-points) to 62 s (52 atoms, 72 k-points) on 16 vCPUs (AMD EPYC), summing to 1.8 min.", "r²SCAN+rVV10 single point (26 atoms, 135 k-points, spin-polarised, light settings): 3 s on one H100 GPU.", "r²SCAN+rVV10 relaxation (13 atoms, 192 k-points, 8 steps): 81 s on 4 vCPUs (Intel Xeon Platinum 8488C).", "r²SCAN+rVV10 relaxation, 4 runs: from 10 s (13 atoms, 405 k-points, 4 steps) to 2.3 min (26 atoms, 108 k-points, spin-polarised, 6 steps) on 16 vCPUs, summing to 4.2 min.", "r²SCAN+rVV10 single point with band energies (26 atoms, 280 k-points, bands at 272 k-points, spin-polarised): 2.0 min on 16 vCPUs (AMD EPYC).", "r²SCAN+rVV10 single point with density of states (26 atoms, 50 k-points, 400-point k-mesh for the density of states, spin-polarised): 2.2 min on 16 vCPUs (AMD EPYC).", "r²SCAN+rVV10+SOC single point with density of states (26 atoms, 50 k-points, 400-point k-mesh for the density of states): 16 min on 16 vCPUs (AMD EPYC).", "Together these used 7.7 vCPU-hours and 3 s of an H100."]}}